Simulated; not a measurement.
{"formula": "CuIrAsO6", "space_group": "C2/c", "property": "electric field gradients and quadrupole couplings", "method": {"name": "r²SCAN+U (U = 3 eV on Cu)", "program": "dft", "known_error": "These runs use the DFT code's usual PAW data, as the ground state did."}, "notes": ["The gradients are for atoms at rest. Vzz is the tensor's principal value of largest size. A coupling is the size of eQVzz/h, for the isotope's tabulated quadrupole moment Q (Stone, IAEA, INDC(NDS)-0833, 2021). A site's number counts its element's sites in the structure's order.", "Spin–orbit coupling is left out, which can move the gradients at and beside Ir. In our tests it moved some heavy elements' by next to nothing, and Bi's in Bi₂Se₃ by over half.", "The gradient at Ir depends on how its open d shell is filled, which spin–orbit coupling, left out here, can change. In our tests on four salts of Fe with nearly degenerate d orbitals, the splittings were mostly 1.6 to 3 times too large.", "The remaining notes are on the crystal's structure and ground state.", "The magnetic orders were compared without spin–orbit coupling, which is strong on Ir, and can change which is lowest.", "r²SCAN+U can choose the wrong magnetic order, or give one to a crystal that really has none.", "Where Cu is beyond divalent, the gap and the moments can be false: r²SCAN with a U gave both to LaCuO₃, whose films are paramagnetic metals (Wang et al., arXiv:2504.07369, 2025).", "With a U, an order of the d orbitals can distort a crystal far more than it really does."], "caution": "Some of these results are doubtful; see the notes after them.", "values": {"sites": {"Cu": {"Vzz_1e21_V_per_m2": -20.9, "asymmetry": 0.17, "isotope": "63Cu", "quadrupole_coupling_size_MHz": 111, "highest_NQR_line_MHz": 55.8}, "Ir": {"Vzz_1e21_V_per_m2": 8.8, "asymmetry": 0.26, "Vzz_axis": "at 22° to its shortest bond (to O)", "isotope": "191Ir", "quadrupole_coupling_size_MHz": 174, "highest_NQR_line_MHz": 87.8}, "As": {"Vzz_1e21_V_per_m2": 3.13, "asymmetry": 0.17, "isotope": "75As", "quadrupole_coupling_size_MHz": 23.6, "highest_NQR_line_MHz": 11.8}, "O1": {"Vzz_1e21_V_per_m2": -10.6, "asymmetry": 0.31, "isotope": "17O", "quadrupole_coupling_size_MHz": 6.56, "highest_NQR_line_MHz": 1.93}, "O2": {"Vzz_1e21_V_per_m2": -7.02, "asymmetry": 0.86, "isotope": "17O", "quadrupole_coupling_size_MHz": 4.35, "highest_NQR_line_MHz": 1.18}, "O3": {"Vzz_1e21_V_per_m2": -14.5, "asymmetry": 0.19, "isotope": "17O", "quadrupole_coupling_size_MHz": 8.96, "highest_NQR_line_MHz": 2.67}}}, "structure": {"cell": {"a": 4.849, "b": 8.859, "c": 8.796, "beta": 91.68}, "sites": [["Cu", "4a", 0, 0, 0], ["Ir", "4e", 0, 0.3139, 0.25], ["As", "4e", 0, 0.6387, 0.25], ["O", "8f", 0.15, 0.486, 0.3668], ["O", "8f", 0.1732, 0.2088, 0.8613], ["O", "8f", 0.1922, 0.1493, 0.3672]], "relaxed_in": "r²SCAN+U (U = 3 eV on Cu)", "starting_structure": "a calculated one from the Alexandria database"}, "ground_state": {"method": "r²SCAN+U", "program": "dft", "energy_above_hull_meV_per_atom": 73, "magnetic_order": "antiferromagnetic"}, "notes_on_the_results": {"notes": ["By Löwdin's projections in the DFT code, Ir's d orbitals hold 6.77 electrons, and dxy + dx²−y² − (dxz + dyz)/2 − dz² is +0.29, with z along the axis of Vzz. These counts move charge from anions to cations, so they compare only between sites with like neighbours, and to about 0.03 electron. A positive imbalance makes Vzz more positive, but uneven p orbitals, which aren't counted, often outweigh it.", "The gradient at Ir is less sure than the known error says.", "The gradients are those of the magnetic state, whose order, uneven filling of the orbitals or slight distortion can give a site a gradient or an asymmetry that the structure's symmetry forbids. Where it makes a site's atoms differ, the largest is given. Vzz runs from −7.02 to −6.63 at O2. An NQR line leaves out the hyperfine field of that order, which would split it.", "Where the asymmetry is near 1, Vzz's sign and axis say little.", "The remaining notes are on the crystal's structure and ground state.", "The crystal's relaxation began in space group P-31c with 18 atoms in the primitive cell, and didn't keep that symmetry.", "The electrons with a U may settle in several states, and this is the lowest that a search found in this cell.", "The crystal has moments on Ir, which has no U, and in our tests on such compounds the gap in r²SCAN+U was typically a third of HSE06's.", "We don't give the band gap with spin–orbit coupling, which is in doubt."]}, "run_times": {"this_property": ["r²SCAN+U single point with electric field gradients (36 atoms, 108 k-points, spin-polarised): 1.8 min on 16 vCPUs (Intel Xeon).", "r²SCAN+U single point (36 atoms, 108 k-points, spin-polarised): 87 s on 16 vCPUs (AMD EPYC).", "Together these used 51 vCPU-minutes."]}}